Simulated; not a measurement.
{"subject": "Segregation of Zr in place of Rh to the Σ3 (112)[1-10] symmetric tilt boundary of RhAl (CsCl type)", "series": ["Guests in place of Rh at the Σ3 (112)[1-10] symmetric tilt boundary of RhAl (CsCl type), in which the guest changes", "Zr in place of Rh at the grain boundaries of RhAl (CsCl type), in which the boundary changes"], "method": "Plane-wave PAW r²SCAN, at a cutoff of 450 eV, with no spin–orbit coupling, zero-point energy or entropy. The periodic cell has 192 sites and one guest for every 0.87 nm² of the boundary, 9.9 Å from its images. Its size is fixed, and its second boundary, whose atoms are held, is 14.8 Å away. The learned potential PET-MAD proposed forms at the boundary from 30 starts. r²SCAN relaxed 3 of those forms, mostly the likeliest to be lowest. The perfect crystal, in a cell of 128 sites, was searched likewise. Throughout, the perfect crystal included, the guest replaces one Rh atom. It may prefer another sort of site, which isn't compared here. A guest beside a vacancy wasn't tried, and a large one may lie lower there. Relaxations ran to 0.015 eV/Å, looser than the program's default, on 4 k-points with a Gaussian smearing of 0.25 eV. Each energy is a single point on 22 k-points, at a smearing of 0.15 eV, with a search for lower electronic states, extrapolated to no smearing. In those the program solves a few k-points and interpolates to the rest, which isn't its default, and the search's trials take a coarser mesh. The other cells' meshes are about as dense. The other methods are such single points on r²SCAN's lowest structures, scaled to their own volume of RhAl: PBEsol (360 eV, lengths × 0.9977) and RPBE (360 eV, lengths × 1.0142). Neighbours are an element's atoms up to 1.25 times as far as its nearest. A segregation energy is a form's energy less that of the guest's lowest form in the perfect crystal, so a negative one means that the boundary binds it. Whether the guest would dissolve or precipitate isn't tested.", "known_errors": "In our tests on 6 cases in conducting compounds, twice the area moved the lowest segregation energy by 0.03 eV on average (3% of the mean size, and at most 0.05 eV), and the change in the work of separation by 0.02 eV on average (2% of the mean size, and at most 0.03 eV). Harder searches on other potentials found a form over 0.05 eV lower, in the bulk or at the boundary, in 1 of 20 random cases, and on the faces in 1 of 20. The wider cells were of NiAl, RuAl and TiN, the searches were in those, ZrN and TaN, and neither had a silicide or an antisite.", "lab_check": "Too few measurements could be compared to pass or fail our segregation energies in conducting compounds. Against the only one, a loosely measured free energy in NiAl, r²SCAN bound the guest too strongly, by 438% of the measured size.", "clean_boundary": {"method": "r²SCAN", "crystal": "CsCl type", "sigma": 3, "disorientation_deg": 60.0, "energy_J_m2": 0.646, "excess_volume_A": 0.18, "work_of_separation_J_m2": 3.93, "roomiest_hole_radius_A": 1.9, "roomiest_hole_radius_in_the_bulk_A": 1.67, "repeat_in_coincidence_cells": 1, "found_by": "A search of 1,212 trials on interatomic potentials, ranked by the learned PET-MAD, varied the grains' slide, the boundary's number of atoms and its repeat, at the crystal's composition. r²SCAN relaxed the lowest candidates, and this is the lowest of those that ended soundly, or the simplest that ties with it."}, "in_the_perfect_crystal": [{"form": "in place of Rh", "r²SCAN": {"site_without_the_guest": {"neighbours": "8 Al at a mean 2.58 Å and 6 Rh at a mean 2.98 Å", "Voronoi_volume_A3": 13.2}, "guest_to_neighbours_A": {"Al": [2.73, 2.73, 2.73, 2.73, 2.73, 2.73, 2.73, 2.73], "Rh": [2.95, 2.95, 2.96, 2.96, 2.97, 2.97]}, "guest_Voronoi_volume_A3": 14.9, "largest_move_of_the_host_A": 0.15, "guest_Bader_charge_e": 1.09}}], "at_the_boundary": [{"form": "in place of Rh, on the plane (the roomiest site)", "such_places_per_nm2": 4.6, "r²SCAN": {"site_without_the_guest": {"neighbours": "8 Al at a mean 2.62 Å and 6 Rh at a mean 3.04 Å", "Voronoi_volume_A3": 14.0}, "guest_to_neighbours_A": {"Al": [2.65, 2.77, 2.77, 2.8, 2.82, 2.82, 2.82, 2.82], "Rh": [2.88, 2.88, 2.88, 2.88, 3.15, 3.16]}, "guest_Voronoi_volume_A3": 15.4, "largest_move_of_the_host_A": 0.26, "guest_Bader_charge_e": 1.07, "segregation_energy_eV": -1.39}}, {"form": "in place of Rh, 1.4 Å from the plane", "such_places_per_nm2": 9.2, "r²SCAN": {"site_without_the_guest": {"neighbours": "7 Al at a mean 2.58 Å and 6 Rh at a mean 2.95 Å", "Voronoi_volume_A3": 13.7}, "guest_to_neighbours_A": {"Rh": [2.54, 2.9, 2.9, 2.99, 2.99, 3.12], "Al": [2.73, 2.79, 2.79, 2.8, 2.81, 2.81, 2.84]}, "guest_Voronoi_volume_A3": 15.6, "largest_move_of_the_host_A": 0.28, "guest_Bader_charge_e": 1.28, "segregation_energy_eV": -1.26}}, {"form": "in place of Rh, 2.5 Å from the plane (the tightest site)", "such_places_per_nm2": 9.2, "r²SCAN": {"site_without_the_guest": {"neighbours": "8 Al at a mean 2.58 Å and 6 Rh at a mean 2.98 Å", "Voronoi_volume_A3": 13.3}, "guest_to_neighbours_A": {"Al": [2.69, 2.75, 2.75, 2.76, 2.77, 2.77, 2.77, 2.82], "Rh": [2.75, 2.75, 3.01, 3.04, 3.05, 3.06]}, "guest_Voronoi_volume_A3": 15.0, "largest_move_of_the_host_A": 0.26, "guest_Bader_charge_e": 1.23, "segregation_energy_eV": -0.46}}], "lowest_form": {"segregation_energy_eV": {"r²SCAN": -1.39, "PBEsol": -1.29, "RPBE": -1.2}, "agreement": "The methods agree on the sign. In r²SCAN, PBEsol and RPBE the boundary binds the guest. They span 0.19 eV, or 14% of the largest."}, "cohesion": {"method": "The cell is parted at the weakest cut that was found for the clean boundary (others may be as weak) by 13 Å of vacuum, with a dipole correction, and relaxed. The change in the work of separation is the guest's energy on the faces less that in its lowest form at the boundary (Rice and Wang's measure), so a positive one strengthens it and a negative one embrittles it. This is ideal brittle parting, with no plasticity, and it matters only as far as the guest gathers there. r²SCAN relaxed 3 of the potential's forms on the faces.", "lab_check": "Too few measurements could be compared to pass or fail our changes to cohesion in conducting compounds. r²SCAN had the right sign for 0 of 2 guests that mechanical tests find to strengthen NiAl's boundaries, or for 2 of 2 with the guest left where the cut finds it. No other compound was checked.", "with_the_guest_in_its_lowest_form_on_or_just_under_either_face": {"form": "1.2 Å beyond the outermost plane of a face that ends in Al and Rh, with one Rh site left empty on the other face", "r²SCAN": {"site_without_the_guest": {"neighbours": "5 Al at a mean 2.50 Å and 3 Rh at a mean 2.93 Å"}, "guest_to_neighbours_A": {"Rh": [2.5, 2.5, 2.59], "Al": [2.88, 3.15, 3.15]}, "largest_move_of_the_host_A": 0.22, "guest_Bader_charge_e": 1.33, "change_in_work_function_eV": -0.84, "segregation_energy_eV": -3.04}, "change_in_work_of_separation_eV_per_guest": {"r²SCAN": -1.65, "PBEsol": -1.64, "RPBE": -1.17}, "at_this_coverage": {"r²SCAN": {"J_m2": -0.3, "percent_of_the_clean_work": -7.7}}, "agreement": "The methods agree on the sign. In r²SCAN, PBEsol and RPBE it lowers the work of separation of the boundary. They span 0.48 eV, or 29% of the largest."}, "with_the_guest_left_where_that_cut_finds_it": "the same form"}, "structure": {"about": "The lowest form at the boundary, relaxed in r²SCAN, in Å, from the guest outwards. The boundary is normal to z.", "cell": [[8.425, 5.159, 0.0], [-8.425, 5.159, 0.0], [0.0, 0.0, 29.547]], "atoms": "Zr 0.00 0.00 0.00; Al 0.00 -2.65 0.00; Al 0.00 -0.67 -2.69; Al 0.00 -0.67 2.69; Al 0.01 2.80 0.00; Al -2.19 1.12 -1.37; Al -2.19 1.13 1.37; Al 2.19 1.12 -1.37; Al 2.19 1.12 1.37; Rh -2.03 -1.47 -1.41; Rh -2.03 -1.47 1.41; Rh 2.04 -1.48 -1.41; Rh 2.04 -1.47 1.41; Rh 0.00 1.93 -2.50; Rh 0.00 1.93 2.50; Rh 0.00 -3.26 -2.54; Rh 0.00 -3.26 2.54; Rh -4.24 0.23 0.00; Rh 4.25 0.23 0.00; Rh -2.11 0.23 -3.80; Rh 2.11 0.23 -3.80; Rh -2.11 0.23 3.80; Rh 2.11 0.23 3.80; Rh -2.13 3.67 -1.38; Rh -2.13 3.68 1.38; Rh 2.13 3.67 -1.38; Rh 2.13 3.68 1.38; Al -4.13 -2.34 0.00; Al 4.14 -2.34 0.00; Al -2.11 -2.36 -3.75; Al 2.11 -2.36 -3.75; Al -2.11 -2.36 3.75; Al 2.11 -2.36 3.75; Al -4.19 -0.64 -2.48; Al -4.19 -0.64 2.48; Al 4.20 -0.64 -2.48; Al 4.20 -0.64 2.48; Rh 0.00 -5.04 0.00; Al 0.00 1.10 -4.96; Al 0.00 1.11 4.96; Al -2.10 2.81 -3.74; Al 2.10 2.81 -3.74; Al -2.10 2.81 3.74; Al 2.10 2.81 3.74; Al 0.00 4.51 -2.50; Al 0.00 4.51 2.50; Rh 0.00 -1.51 -5.02; Rh 0.00 -1.50 5.02; Rh -4.22 1.94 -2.54; Rh 4.23 1.94 -2.54; Rh -4.22 1.94 2.54; Rh 4.23 1.94 2.54; Rh 0.00 3.67 -4.97; Rh 0.00 3.67 4.98; Al 0.00 -4.07 -4.97; Al 0.00 -4.07 4.97; Al -6.30 1.06 -1.36; Al -6.30 1.06 1.36; Al 6.31 1.06 -1.36; Al 6.31 1.06 1.36; Al 2.11 -0.63 -6.20; Al -2.11 -0.63 -6.19; Al 2.11 -0.62 6.20; Al -2.11 -0.62 6.20; Al -4.22 1.10 -4.96; Al 4.22 1.10 -4.96; Al 4.22 1.10 4.97; Al -4.22 1.10 4.97; Rh -4.21 -1.49 -4.97; Rh 4.21 -1.49 -4.97; Rh 4.21 -1.49 4.97; Rh -4.21 -1.49 4.97; Rh 2.11 1.96 -6.19; Rh -2.11 1.96 -6.19; Rh 2.11 1.96 6.19; Rh -2.11 1.96 6.19; Rh 2.11 -3.20 -6.20; Rh -2.11 -3.20 -6.20; Rh 2.11 -3.20 6.20; Rh -2.11 -3.20 6.20; Rh -6.32 0.23 -3.79; Rh -6.32 0.23 3.80; Rh 6.32 0.23 -3.79; Rh 6.32 0.23 3.80; Rh 0.00 0.24 -7.41; Rh 0.00 0.24 7.41; Al 0.00 -2.35 -7.42; Al 0.00 -2.35 7.43; Al 0.00 2.82 -7.40; Al 0.00 2.82 7.40; Rh 4.21 0.24 -7.40; Rh -4.21 0.24 -7.40; Rh 4.21 0.24 7.40; Rh -4.21 0.24 7.40; Al 4.21 -2.34 -7.40; Al -4.21 -2.34 -7.40; Al 4.21 -2.34 7.40; Al -4.21 -2.34 7.40; Al 6.32 -0.63 -6.19; Al -6.32 -0.63 -6.19; Al 6.32 -0.63 6.19; Al -6.32 -0.63 6.19; Rh 0.00 -4.92 -7.40; Rh 0.00 -4.92 7.41; Al 2.10 1.11 -8.61; Al -2.11 1.11 -8.61; Al 2.10 1.11 8.61; Al -2.11 1.11 8.61; Rh 2.11 -1.48 -8.61; Rh -2.11 -1.48 -8.61; Rh 2.11 -1.48 8.61; Rh -2.11 -1.48 8.61; Rh 2.10 3.68 -8.61; Rh -2.11 3.68 -8.61; Rh 2.10 3.68 8.61; Rh -2.11 3.68 8.61; Al 0.00 -0.62 -9.84; Al 0.00 -0.62 9.84; Rh 0.00 1.97 -9.83; Rh 0.00 1.97 9.83; Rh 0.00 -3.19 -9.83; Rh 0.00 -3.19 9.84; Al 4.21 -0.62 -9.84; Al -4.22 -0.62 -9.84; Al 4.21 -0.62 9.84; Al -4.22 -0.62 9.84; Al 6.32 1.10 -8.61; Al 6.32 1.10 8.62; Al -6.32 1.10 -8.61; Al -6.32 1.10 8.62; Al 0.00 4.54 -9.84; Al 0.00 4.54 9.84; Rh 4.21 1.97 -9.83; Rh 4.21 1.97 9.83; Rh -4.22 1.97 -9.83; Rh -4.22 1.97 9.83; Rh 2.10 0.25 -11.00; Rh -2.11 0.25 -11.00; Rh 2.10 0.25 11.01; Rh -2.11 0.25 11.01; Al 2.10 -2.33 -11.05; Al -2.11 -2.33 -11.05; Al 2.10 -2.33 11.06; Al -2.11 -2.33 11.06; Al 2.10 2.83 -11.05; Al -2.11 2.83 -11.05; Al 2.10 2.83 11.05; Al -2.11 2.83 11.05; Al -0.01 1.12 -12.30; Al -0.01 1.12 12.30; Rh -0.01 -1.45 -12.27; Rh -0.01 -1.45 12.27; Rh 6.31 0.25 -11.00; Rh 6.31 0.25 11.01; Rh -6.32 0.25 -11.00; Rh -6.32 0.25 11.01; Rh 0.00 3.71 -12.27; Rh 0.00 3.71 12.27; Al -0.01 -4.04 -12.30; Al 0.00 -4.04 12.30; Al 4.21 1.12 -12.30; Al 4.21 1.12 12.30; Al -4.22 1.12 -12.30; Rh 4.21 -1.45 -12.27; Al -4.22 1.12 12.30; Rh 4.21 -1.45 12.27; Rh -4.22 -1.45 -12.27; Rh -4.22 -1.45 12.27; Al 2.10 -0.58 -13.43; Al -2.11 -0.58 -13.43; Al 2.10 -0.58 13.44; Al -2.11 -0.58 13.44; Rh 2.10 1.98 -13.40; Rh -2.11 1.98 -13.40; Rh 2.10 1.98 13.40; Rh -2.11 1.98 13.40; Rh 2.10 -3.18 -13.40; Rh -2.11 -3.17 -13.40; Rh 2.10 -3.18 13.40; Rh -2.11 -3.17 13.40; Rh -0.01 0.29 -14.77; Al 6.31 -0.58 -13.43; Al 6.31 -0.58 13.44; Al -6.32 -0.58 -13.43; Al -6.32 -0.58 13.44; Al -0.01 -2.30 -14.77; Al -0.01 2.86 -14.77; Rh 4.21 0.29 -14.77; Rh -4.22 0.29 -14.77; Al 4.21 -2.30 -14.77; Al -4.22 -2.30 -14.77; Rh -0.01 -4.87 -14.77"}, "run_times": ["relaxations with the learned potential PET-MAD, which propose the guest's sites, 3 runs (128 to 192 atoms): 63 to 166 s each on 16 vCPUs (AMD EPYC, Intel Xeon).", "r²SCAN relaxation, 7 runs (128 to 192 atoms): 104 to 353 s each on 8 vCPUs (AMD EPYC, AMD EPYC 9755).", "r²SCAN single point, with a search for lower electronic states, in the DFT code, 2 runs (128 to 192 atoms): 32 to 69 s each on one H100.", "r²SCAN single point, with a search for lower electronic states, in the DFT code, 4 runs (128 to 192 atoms): 832 to 1,674 s each on 16 vCPUs (AMD EPYC, Intel Xeon).", "PBEsol stresses of the perfect crystal, for its lattice, in the DFT code (2 atoms): 10 s on 16 vCPUs (AMD EPYC).", "PBEsol single point, with a search for lower electronic states, in the DFT code, 2 runs (128 to 192 atoms): 280 to 344 s each on 16 vCPUs (AMD EPYC, Intel Xeon).", "PBEsol single point, with a search for lower electronic states, in the DFT code, 4 runs (128 to 192 atoms): 21 to 57 s each on one H100.", "RPBE stresses of the perfect crystal, for its lattice, in the DFT code (2 atoms): 8 s on 16 vCPUs (AMD EPYC).", "RPBE single point, with a search for lower electronic states, in the DFT code, 2 runs (128 to 192 atoms): 195 to 449 s each on 16 vCPUs (AMD EPYC, Intel Xeon).", "RPBE single point, with a search for lower electronic states, in the DFT code, 2 runs (128 to 192 atoms): 17 to 28 s each on one H200.", "r²SCAN single point, with a search for lower electronic states, in the DFT code, 2 runs (192 atoms): 46 to 66 s each on one H200.", "r²SCAN relaxation (192 atoms): 16 s on one H100.", "r²SCAN relaxation, 5 runs (192 atoms): 326 to 971 s each on 16 vCPUs (AMD EPYC, Intel Xeon).", "RPBE single point, with a search for lower electronic states, in the DFT code, 2 runs (192 atoms): 32 to 38 s each on one H100."]}